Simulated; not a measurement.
{"formula": "MgMnV2O6", "space_group": "Cm", "property": "electric field gradients and quadrupole couplings", "method": {"name": "r²SCAN+U (U = 1.7 eV on Mn and 1 eV on V)", "program": "dft", "known_error": "In our tests on 74 crystals, none a known magnet or with a U, 83 quadrupole couplings lay typically 10% from the measured ones, but small ones can be far off, and in four salts with nearly degenerate d orbitals Fe's Mössbauer splittings were mostly 1.6 to 3 times too large."}, "notes": ["The gradients are for atoms at rest. Vzz is the tensor's principal value of largest size. A coupling is the size of eQVzz/h, for the isotope's tabulated quadrupole moment Q (Stone, IAEA, INDC(NDS)-0833, 2021). A site's number counts its element's sites in the structure's order.", "The gradients are those of the magnetic state, whose order, uneven filling of the orbitals or slight distortion can give a site a gradient or an asymmetry that the structure's symmetry forbids. Where it makes a site's atoms differ, the largest is given. An NQR line leaves out the hyperfine field of that order, which would split it.", "The remaining notes are on the crystal's structure and ground state.", "In our tests on oxides, the gap in r²SCAN with a U missed measured ones by 0.5 eV on average, and was about as often too wide as too narrow.", "r²SCAN+U can choose the wrong magnetic order, or give one to a crystal that really has none."], "caution": "Some of these results are doubtful; see the notes after them.", "structure": {"cell": {"a": 9.626, "b": 3.805, "c": 6.861, "beta": 88.57}, "sites": [["Mg", "2a", 0, 0, 0], ["Mn", "2a", 0.3959, 0, 0.297], ["V", "2a", 0.0609, 0, 0.5507], ["V", "2a", 0.3392, 0, 0.7582], ["O", "2a", 0.1671, 0, 0.832], ["O", "2a", 0.2351, 0, 0.4854], ["O", "2a", 0.4311, 0, 0.9991], ["O", "2a", 0.5095, 0, 0.5706], ["O", "2a", 0.893, 0, 0.7391], ["O", "2a", 0.9829, 0, 0.2965]], "relaxed_in": "r²SCAN+U (U = 1.7 eV on Mn and 1 eV on V)", "starting_structure": "a calculated one from the Materials Project"}, "values": {"sites": {"Mg": {"Vzz_1e21_V_per_m2": 1.95, "asymmetry": 0.09, "isotope": "25Mg", "quadrupole_coupling_size_MHz": 9.38, "highest_NQR_line_MHz": 2.81}, "Mn": {"Vzz_1e21_V_per_m2": 6.03, "asymmetry": 0.32, "isotope": "55Mn", "quadrupole_coupling_size_MHz": 48.1, "highest_NQR_line_MHz": 14.2}, "V1": {"Vzz_1e21_V_per_m2": 4.14, "asymmetry": 0.75, "Vzz_axis": "along a", "isotope": "51V", "quadrupole_coupling_size_MHz": 5.21, "highest_NQR_line_MHz": 1.05}, "V2": {"Vzz_1e21_V_per_m2": 3.75, "asymmetry": 0.29, "Vzz_axis": "towards a neighbouring O", "isotope": "51V", "quadrupole_coupling_size_MHz": 4.72, "highest_NQR_line_MHz": 1.0}, "O1": {"Vzz_1e21_V_per_m2": -0.58, "asymmetry": 0.69, "isotope": "17O", "quadrupole_coupling_size_MHz": 0.361, "highest_NQR_line_MHz": 0.1}, "O2": {"Vzz_1e21_V_per_m2": 1.78, "asymmetry": 0.56, "isotope": "17O", "quadrupole_coupling_size_MHz": 1.1, "highest_NQR_line_MHz": 0.314}, "O3": {"Vzz_1e21_V_per_m2": 3.99, "asymmetry": 0.93, "isotope": "17O", "quadrupole_coupling_size_MHz": 2.47, "highest_NQR_line_MHz": 0.661}, "O4": {"Vzz_1e21_V_per_m2": -4.05, "asymmetry": 0.9, "isotope": "17O", "quadrupole_coupling_size_MHz": 2.51, "highest_NQR_line_MHz": 0.675}, "O5": {"Vzz_1e21_V_per_m2": -5.01, "asymmetry": 0.62, "isotope": "17O", "quadrupole_coupling_size_MHz": 3.1, "highest_NQR_line_MHz": 0.874}, "O6": {"Vzz_1e21_V_per_m2": 2.22, "asymmetry": 0.55, "isotope": "17O", "quadrupole_coupling_size_MHz": 1.37, "highest_NQR_line_MHz": 0.392}}}, "ground_state": {"method": "r²SCAN+U", "program": "dft", "energy_above_hull_meV_per_atom": 82, "magnetic_order": "antiferromagnetic"}, "notes_on_the_results": {"notes": ["By Löwdin's projections, V1's d orbitals hold 3.17 electrons, and dxy + dx²−y² − (dxz + dyz)/2 − dz² is +0.43, with z along the axis of Vzz; V2's d orbitals hold 3.18 electrons, and dxy + dx²−y² − (dxz + dyz)/2 − dz² is +0.50, with z along the axis of Vzz. These counts move charge from anions to cations, so they compare only between sites with like neighbours, and to about 0.03 electron. A positive imbalance makes Vzz more positive, but uneven p orbitals, which aren't counted, often outweigh it.", "Where the asymmetry is near 1, Vzz's sign and axis say little.", "The remaining notes are on the crystal's structure and ground state.", "Another structure of this formula, one from the Materials Project in space group Cm too but with its atoms arranged differently, lies 26 meV per atom below the crystal.", "The electrons with a U may settle in several states, and this is the lowest that a search found in this cell."]}, "run_times": {"this_property": ["r²SCAN+U single point with electric field gradients (20 atoms, 168 k-points, spin-polarised): 1.7 min on 16 vCPUs (AMD EPYC).", "r²SCAN+U single point (20 atoms, 168 k-points, spin-polarised): 1.9 min on 16 vCPUs (AMD EPYC).", "Together these used 58 vCPU-minutes."]}}